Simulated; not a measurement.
{"formula": "Ba2InSbSe5", "space_group": "Cmc2_1", "property": "the gap in a hybrid made for molecules, with unscreened exchange at long range", "method": {"name": "a long-range corrected hybrid, starting from the crystal as relaxed in r²SCAN+rVV10", "program": "dft", "settings": {"hybrid": "LC-wPBE"}, "run_in": "LC-ωPBE", "as_run": ["The DFT code calculated the crystal as relaxed in r²SCAN+rVV10, with no atom moved, in LC-ωPBE, which has no exact exchange at short range and 100% at long range, on PBE."], "in_general": "CAM-B3LYP (Yanai et al., 2004) and LC-ωPBE (Vydrov and Scuseria, 2006) lack a crystal's screening. Spin–orbit coupling and zero-point motion are left out. Allowing for those, in our tests CAM-B3LYP's gaps were 1 to 3 eV too wide in semiconductors and main-group oxides, and LC-ωPBE's 4 to 5, reaching 5 and 7 with partly filled d shells. CAM-B3LYP was within about 1 eV in alkali halides and alkaline-earth fluorides. The DFT code gives the levels and the moments. Our own scripts find the band edges, taking levels between the k-mesh's points from a like hybrid of shorter range."}, "notes": ["The DFT code calculated the crystal as relaxed in r²SCAN+rVV10, with no atom moved, in LC-ωPBE, which has no exact exchange at short range and 100% at long range, on PBE."], "values": {"band_gap_by_LC-ωPBE_in_eV": 5.58}, "structure": {"cell": {"a": 4.304, "b": 19.022, "c": 13.157}, "sites": [["Ba", "4a", 0, 0.1134, 0], ["Ba", "4a", 0, 0.1297, 0.3788], ["In", "4a", 0, 0.4393, 0.2418], ["Sb", "4a", 0, 0.218, 0.6658], ["Se", "4a", 0, 0.0439, 0.6306], ["Se", "4a", 0, 0.2836, 0.0252], ["Se", "4a", 0, 0.3104, 0.3213], ["Se", "4a", 0, 0.3545, 0.687], ["Se", "4a", 0, 0.4963, 0.9121]], "relaxed_in": "r²SCAN+rVV10", "starting_structure": "a measured one from the Crystallography Open Database"}, "notes_on_the_results": {"notes": ["Band gap (LC-ωPBE): 5.58 eV, indirect, from a point near k = (0.27, 0.95, 0.01) to a point near k = (0, 1, 0.15). The least direct gap is 6.24 eV, at the zone-boundary point k = (0, 1, 0). r²SCAN+rVV10's own gap is 1.12 eV, from a point near k = (0.27, 0.95, 0.01) to Γ, and its least direct gap is 1.62 eV. Here k is in the reciprocal axes of the conventional cell."]}, "run_times": {"this_calculation": ["LC-ωPBE single point (18 atoms, 40 k-points): 3.7 min on 32 vCPUs (AMD EPYC).", "The DFT code, double-range-separated hybrid single point with band energies (18 atoms, 40 k-points, bands at 5 k-points): 4.8 min on 32 vCPUs (AMD EPYC).", "Together these used 4.6 vCPU-hours."]}}